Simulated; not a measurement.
{"formula": "TaMoCo6", "space_group": "P-6m2", "property": "Bader charges", "method": {"name": "r²SCAN, with Bader's analysis of the density", "program": "our DFT code", "known_error": "In our tests on over 100 crystals, our DFT code's and VASP's mean charges of an element differed by 0.01 e in the median, and by about 0.3 e at most, in perchlorates, where our DFT code's match a calculation with all the electrons."}, "notes": ["A Bader charge is not an oxidation state: in a salt it's usually smaller, and in an alloy it also counts how the atoms share the space.", "Our own script averages the atoms' charges, and gives any maximum of the density on a bond between two like atoms of a non-metal or metalloid to those atoms.", "Electrons between the atoms, as in an electride, count as an atom's unless the density has a maximum there.", "The values leave out spin–orbit coupling.", "The remaining notes are on the crystal's structure and ground state.", "r²SCAN puts the magnetic metals Cr, Fe and Co too low in energy beside many of their compounds, so one that has been made can seem unstable, most of all where that element is among its competing phases.", "A non-collinear magnetic order, of which none was calculated, may be lower.", "r²SCAN can give a metal moments that are too large, or that the real one lacks, and can choose the wrong order."], "caution": "The crystal's structure or ground state is in some doubt; see the notes after the results.", "structure": {"cell": {"a": 5.104, "c": 4.172}, "sites": [["Ta", "1a", 0, 0, 0], ["Mo", "1d", "1/3", "2/3", 0.5], ["Co", "3j", 0.5037, 0.4963, 0], ["Co", "3k", 0.8259, 0.1741, 0.5]], "relaxed_in": "r²SCAN", "starting_structure": "a calculated one from the Materials Project"}, "values": {"mean_charges_e": {"Ta": 1.24, "Mo": 0.65, "Co": -0.32}, "mean_basin_volumes_Å3": {"Ta": 12.5, "Mo": 13.2, "Co": 11.4}}, "ground_state": {"method": "r²SCAN", "program": "our DFT code", "energy_above_hull_meV_per_atom": 73, "magnetic_order": "antiferromagnetic"}, "notes_on_the_results": {"notes": ["The remaining notes are on the crystal's structure and ground state.", "Learned potentials relaxed some other structures of this formula and put them higher, and DFT didn't calculate them, so one may still be lower.", "In its magnetic order, a distortion shifts atoms by up to 0.04 Å, which is averaged out in the structure that is given."]}, "run_times": {"this_property": ["Our DFT code, r²SCAN single point with Bader charges (16 atoms, 600 k-points, spin-polarised): 3.8 min on 16 vCPUs (AMD EPYC)."]}}